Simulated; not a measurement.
{"formula": "KCl", "space_group": "Fm-3m", "property": "the optical frequencies, with the atoms that move in each", "method": {"name": "lattice dynamics at Γ, starting from the crystal as relaxed in PBEsol", "program": "our DFT code", "run_in": "PBEsol", "as_run": ["Our DFT code calculated the vibrations at Γ by perturbation theory in PBEsol, for the relaxed crystal."], "in_general": "The harmonic frequencies at the zone centre of the primitive cell are calculated in the ground state's own method and magnetic order, for a metal or an insulator. They leave out the longitudinal shift, anharmonicity and the rest of the zone, so they can't show that a crystal is stable. Against 15 or more crystals' measurements, r²SCAN's and HSE06's highest frequency was typically 2 or 3% off, more if soft. Our DFT code gives the force constants, or VASP the forces on displaced atoms, from which our own scripts take them. The scripts impose the crystal's symmetry and the acoustic sum rule, and find the modes."}, "notes": ["Our DFT code calculated the vibrations at Γ by perturbation theory in PBEsol, for the relaxed crystal."], "values": {"lowest_optical_vibration_at_Γ_in_cm⁻¹": 138, "highest_vibration_at_Γ_without_the_longitudinal_shift_in_cm⁻¹": 138}, "structure": {"cell": {"a": 6.243}, "sites": [["K", "4a", 0, 0, 0], ["Cl", "4b", 0.5, 0.5, 0.5]], "relaxed_in": "PBEsol", "starting_structure": "a measured one from the Crystallography Open Database"}, "notes_on_the_results": {"notes": ["Optical vibrations at Γ in cm⁻¹: 138 (×3). Its kinetic energy is 52% Cl and 48% K. In a polar crystal these are the transverse frequencies.", "Each element's frequency in cm⁻¹, if one of its atoms moved in every primitive cell, all in step, with the other atoms held, as a root mean square over sites and directions: K 95 and Cl 100. The root mean square of all the frequencies at Γ, with the three acoustic ones as zero, is 98 cm⁻¹."]}, "run_times": {"this_calculation": ["Our DFT code, PBEsol DFPT Γ-point phonons with their ground state (2 atoms, 5×5×5 k-mesh): 2 s on 4 vCPUs (Intel Xeon)."]}}